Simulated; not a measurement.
{"formula": "CoTiV4O12", "space_group": "C2", "property": "electric field gradients and quadrupole couplings", "method": {"name": "r²SCAN+U (U = 2.3 eV on Co, 1.4 eV on Ti and 1 eV on V)", "program": "dft", "known_error": "In our tests on 74 crystals, none a known magnet or with a U, 83 quadrupole couplings lay typically 10% from the measured ones, but small ones can be far off, and in four salts with nearly degenerate d orbitals Fe's Mössbauer splittings were mostly 1.6 to 3 times too large."}, "notes": ["The gradients are for atoms at rest. Vzz is the tensor's principal value of largest size. A coupling is the size of eQVzz/h, for the isotope's tabulated quadrupole moment Q (Stone, IAEA, INDC(NDS)-0833, 2021). A site's number counts its element's sites in the structure's order.", "The gradients are those of the magnetic state, whose order, uneven filling of the orbitals or slight distortion can give a site a gradient or an asymmetry that the structure's symmetry forbids. Where it makes a site's atoms differ, the largest is given. An NQR line leaves out the hyperfine field of that order, which would split it.", "The remaining notes are on the crystal's structure and ground state.", "In our tests on oxides, the gap in r²SCAN with a U missed measured ones by 0.5 eV on average, and was about as often too wide as too narrow.", "r²SCAN+U can choose the wrong magnetic order, or give one to a crystal that really has none."], "caution": "Some of these results are doubtful; see the notes after them.", "values": {"sites": {"Co": {"Vzz_1e21_V_per_m2": -8.89, "asymmetry": 0.31, "isotope": "59Co", "quadrupole_coupling_size_MHz": 90.3, "highest_NQR_line_MHz": 19.2}, "Ti": {"Vzz_1e21_V_per_m2": 2.12, "asymmetry": 0.57, "isotope": "49Ti", "quadrupole_coupling_size_MHz": 12.6, "highest_NQR_line_MHz": 2.62}, "V1": {"Vzz_1e21_V_per_m2": 3.93, "asymmetry": 0.17, "Vzz_axis": "at 80° to its shortest bond (to O)", "isotope": "51V", "quadrupole_coupling_size_MHz": 4.94, "highest_NQR_line_MHz": 1.05}, "V2": {"Vzz_1e21_V_per_m2": 3.1, "asymmetry": 0.83, "Vzz_axis": "at 47° to its shortest bond (to O)", "isotope": "51V", "quadrupole_coupling_size_MHz": 3.89, "highest_NQR_line_MHz": 0.772}, "O1": {"Vzz_1e21_V_per_m2": 3.22, "asymmetry": 0.8, "isotope": "17O", "quadrupole_coupling_size_MHz": 2.0, "highest_NQR_line_MHz": 0.546}, "O2": {"Vzz_1e21_V_per_m2": 2.47, "asymmetry": 0.98, "isotope": "17O", "quadrupole_coupling_size_MHz": 1.53, "highest_NQR_line_MHz": 0.405}, "O3": {"Vzz_1e21_V_per_m2": -2.53, "asymmetry": 0.79, "isotope": "17O", "quadrupole_coupling_size_MHz": 1.56, "highest_NQR_line_MHz": 0.428}, "O4": {"Vzz_1e21_V_per_m2": 3.67, "asymmetry": 0.57, "isotope": "17O", "quadrupole_coupling_size_MHz": 2.27, "highest_NQR_line_MHz": 0.645}, "O5": {"Vzz_1e21_V_per_m2": 3.74, "asymmetry": 0.42, "isotope": "17O", "quadrupole_coupling_size_MHz": 2.32, "highest_NQR_line_MHz": 0.673}, "O6": {"Vzz_1e21_V_per_m2": -3.98, "asymmetry": 0.36, "isotope": "17O", "quadrupole_coupling_size_MHz": 2.47, "highest_NQR_line_MHz": 0.722}}}, "structure": {"cell": {"a": 10.45, "b": 8.943, "c": 5.51, "beta": 109.31}, "sites": [["Co", "2a", 0, -0.0037, 0], ["Ti", "2b", 0, 0.1627, 0.5], ["V", "4c", 0.2137, 0.6853, 0.0438], ["V", "4c", 0.2193, 0.4776, 0.5703], ["O", "4c", 0.1023, 0.019, 0.3913], ["O", "4c", 0.1117, 0.1629, 0.869], ["O", "4c", 0.1284, 0.3209, 0.4683], ["O", "4c", 0.1471, 0.6183, 0.7357], ["O", "4c", 0.16, 0.5848, 0.25], ["O", "4c", 0.177, 0.8722, 0.0672]], "relaxed_in": "r²SCAN+U (U = 2.3 eV on Co, 1.4 eV on Ti and 1 eV on V)", "starting_structure": "a calculated one from the Alexandria database"}, "ground_state": {"method": "r²SCAN+U", "program": "dft", "energy_above_hull_meV_per_atom": 59, "magnetic_order": "ferrimagnetic", "kind_of_order_is_decided_in_this_method": false}, "notes_on_the_results": {"notes": ["By Löwdin's projections, V1's d orbitals hold 3.21 electrons, and dxy + dx²−y² − (dxz + dyz)/2 − dz² is +0.13, with z along the axis of Vzz; V2's d orbitals hold 3.18 electrons, and dxy + dx²−y² − (dxz + dyz)/2 − dz² is +0.18, with z along the axis of Vzz. These counts move charge from anions to cations, so they compare only between sites with like neighbours, and to about 0.03 electron. A positive imbalance makes Vzz more positive, but uneven p orbitals, which aren't counted, often outweigh it.", "Where the asymmetry is near 1, Vzz's sign and axis say little.", "The remaining notes are on the crystal's structure and ground state.", "The magnetic order is undecided, since the lowest states are too close to rank with confidence.", "The electrons with a U may settle in several states, and this is the lowest that a search found in this cell."]}, "run_times": {"this_property": ["r²SCAN+U single point with electric field gradients (18 atoms, 168 k-points, spin-polarised): 53 s on 16 vCPUs (AMD EPYC).", "r²SCAN+U single point (18 atoms, 168 k-points, spin-polarised): 66 s on 16 vCPUs (AMD EPYC).", "Together these used 32 vCPU-minutes."]}}